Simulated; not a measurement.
{"material": "YGe on InAlP₂(110)", "family": "metallic compounds on III–V and II–VI semiconductors", "design": {"semiconductor": "InAlP2", "face": "(110)", "contact": "YGe"}, "name": "YGe on InAlP₂(110)", "semiconductor": "InAlP2", "semiconductor_face": "(110)", "contact": "YGe", "contact_structure": "CrB type", "contact_space_group": "Cmcm", "spin": "none, so any magnetic order is left out", "terminating_element": null, "segregated_element": null, "method": "Periodic cells of alternating semiconductor and contact, each with two interfaces and its own orientation of the contact, which takes the strain. The learned potential PET-MAD chose each cell's endings and arrangement. Our DFT code then relaxed all but the semiconductor's middle in r²SCAN (PAW, 480 eV). A barrier joins r²SCAN's Fermi level to the bulk's HSE06 band edges through the electrostatic potential in that middle, with spin–orbit coupling in the valence edge. It and the interface energy are means of the cell's two interfaces. The interface energy is against the bulk semiconductor and the strained contact, whose strain energy is the learned potential's, at the chemical potentials given, which are in the middle of any range that is left free, and against the pure element for any added atoms. That with no reservoir has each cell at the potentials that favour it least, of those that the two crystals allow with the difference between the two mixed elements held as given. A relaxation has settled once its forces are under 0.12 eV/Å and the next step promises under 0.03 eV, or once they are under 0.35 eV/Å and two steps have gained under 0.03 eV.", "check_against_measurements": {"summary": "This method failed its comparison with measurements on such contacts. Against 47 published barriers of cleanly laid contacts on III–V crystals, nearly all pure metals and two on an antimony-covered face, it was 0.30 eV off (root mean square), and 0.19 eV too low on average. The difference between two contacts on one crystal was 0.22 eV off, which is worse than the 0.17 eV of predicting none, though the difference between two semiconductors under one metal did beat that. These compounds, the ordered alloys and interface energies are unchecked. So these values are this method's, and aren't known to be a real contact's.", "properties": {}}, "notes": ["every interface is clean and at 0 K; the search lets the outer 3 to 4 Å of each crystal mix, which for a reactive metal can take up most or all of the contact, as that may be only 11 Å thick", "the search is short and can miss the lowest arrangement, and the barriers have no image lowering or band bending", "the k-mesh is shifted to leave out the zone's centre, so states at a band's very edge aren't sampled; a negative barrier means that the Fermi level lies in the band, and its size is rough", "VASP supplied the band edges' small steps from the k-mesh to the true extrema, and the spin–orbit shift", "the two mixed elements' chemical potentials differ as the energies of formation of InP and AlP do, or as nearly as the contact allows", "InAlP₂ is an ordered crystal, which stands for the alloy with equal parts"], "caution": "Some of these results are doubtful; see the notes after them.", "electron_barrier_eV": 0.6, "hole_barrier_eV": 1.63, "hse06_band_gap_eV": 2.23, "interface_energy_J_per_m2": -0.49, "interface_energy_with_no_reservoir_J_per_m2": 0.61, "values_are": "means over the cells", "cells_without_a_result": 0, "barrier_standard_error_eV": 0.11, "barrier_standard_error_is": "from these cells' scatter", "chemical_potentials_against_the_elements_eV": {"In": -0.36, "Al": -1.1, "P": -0.36, "Y": -1.0, "Ge": -1.0}, "cells": [{"contact_face": "(110)", "contact_strains_percent": [1.4, -1.5], "area_angstrom2": 45.7, "formula": "Al12Ge12In12P26Y17", "electron_barrier_eV": 0.5, "hole_barrier_eV": 1.73, "interface_energy_J_per_m2": -0.53, "rough_electron_barriers_at_the_semiconductors_upper_and_lower_faces_from_the_field_in_its_middle_eV": [0.7, 0.3], "k_mesh": [4, 4, 1], "largest_force_eV_per_angstrom": 0.064, "relaxation_settled": true, "thickest_mixed_layer_angstrom": 1.9, "contact_atoms": 29, "contact_atoms_over_3.6_angstrom_from_the_semiconductors": 20, "structure_from_the_learned_potential": {"lattice_angstrom": [[4.012, 5.692, 0.0], [-4.012, 5.692, 0.0], [0.046, -0.311, 39.448]], "species": ["Ge", "Ge", "Ge", "Ge", "Y", "Y", "Y", "Y", "P", "P", "P", "P", "Al", "Y", "Al", "In", "In", "P", "P", "Al", "P", "Al", "P", "In", "In", "P", "P", "Al", "P", "Al", "P", "In", "In", "P", "P", "Al", "P", "Al", "P", "In", "In", "P", "P", "Al", "P", "Al", "P", "P", "P", "In", "In", "Al", "Al", "P", "P", "P", "P", "In", "In", "Y", "Y", "Y", "Y", "Ge", "Ge", "Ge", "Ge", "Y", "Y", "Y", "Y", "Ge", "Ge", "Ge", "Ge", "Y", "Y", "Y", "Y"], "cartesian_positions_angstrom": [[-0.051, 3.606, -15.742], [-0.06, 9.294, -15.739], [-2.052, 7.713, -14.861], [1.949, 7.707, -14.857], [-2.082, 4.943, -14.053], [1.968, 4.949, -14.031], [-0.056, 2.139, -12.509], [-0.058, 7.837, -12.442], [-0.074, 4.987, -12.196], [-0.054, 10.674, -12.104], [1.98, 7.852, -10.471], [-2.099, 7.728, -10.437], [1.062, 4.248, -10.284], [-2.012, 4.984, -10.293], [2.948, 5.752, -10.052], [1.995, 8.486, -7.989], [-1.925, 8.536, -7.993], [0.024, 10.253, -8.073], [-0.05, 4.411, -8.044], [-4.012, 5.692, -6.018], [-2.006, 6.986, -6.018], [0.0, 5.692, -6.018], [2.006, 6.986, -6.018], [2.006, 2.846, -4.012], [-2.006, 2.846, -4.012], [0.0, 10.09, -4.012], [0.0, 4.398, -4.012], [-4.012, 5.692, -2.006], [-2.006, 6.986, -2.006], [0.0, 5.692, -2.006], [2.006, 6.986, -2.006], [2.006, 2.846, 0.0], [-2.006, 2.846, 0.0], [0.0, 10.09, 0.0], [0.0, 4.398, 0.0], [-4.012, 5.692, 2.006], [-2.006, 6.986, 2.006], [0.0, 5.692, 2.006], [2.006, 6.986, 2.006], [2.006, 2.846, 4.012], [-2.006, 2.846, 4.012], [0.0, 10.09, 4.012], [0.0, 4.398, 4.012], [-4.012, 5.692, 6.018], [-2.006, 6.986, 6.018], [0.0, 5.692, 6.018], [2.006, 6.986, 6.018], [-0.003, 10.08, 8.016], [-0.003, 4.388, 8.016], [-2.01, 8.536, 8.024], [2.002, 8.537, 8.024], [-0.008, 11.356, 10.012], [-0.008, 5.664, 10.012], [1.999, 6.98, 10.064], [-2.013, 6.98, 10.064], [-0.009, 10.116, 12.043], [-0.009, 4.424, 12.043], [-2.009, 8.387, 12.2], [2.003, 8.387, 12.2], [1.996, 5.679, 13.658], [-2.015, 5.679, 13.658], [-0.008, 8.645, 14.735], [-0.008, 2.953, 14.735], [-0.008, 0.238, 15.823], [-0.008, 5.93, 15.823], [1.998, 4.264, 16.453], [-2.014, 4.264, 16.453], [1.998, 7.245, 17.59], [-2.014, 7.246, 17.591], [-0.007, 4.505, 18.678], [-0.007, 10.197, 18.678], [-0.009, 1.775, 19.79], [-0.008, 7.466, 19.791], [-2.014, 5.82, 20.469], [1.998, 5.82, 20.471], [-2.014, 3.094, 21.564], [1.998, 3.092, 21.559], [-0.007, 6.057, 22.685], [-0.01, 0.369, 22.684]]}, "structure_relaxed_in_r2scan": {"lattice_angstrom": [[4.012, 5.692, 0.0], [-4.012, 5.692, 0.0], [0.05, -0.263, 39.378]], "species": ["Ge", "Ge", "Ge", "Ge", "Y", "Y", "Y", "Y", "P", "P", "P", "P", "Al", "Y", "Al", "In", "In", "P", "P", "Al", "P", "Al", "P", "In", "In", "P", "P", "Al", "P", "Al", "P", "In", "In", "P", "P", "Al", "P", "Al", "P", "In", "In", "P", "P", "Al", "P", "Al", "P", "P", "P", "In", "In", "Al", "Al", "P", "P", "P", "P", "In", "In", "Y", "Y", "Y", "Y", "Ge", "Ge", "Ge", "Ge", "Y", "Y", "Y", "Y", "Ge", "Ge", "Ge", "Ge", "Y", "Y", "Y", "Y"], "cartesian_positions_angstrom": [[-0.059, 3.583, -15.662], [-0.058, 9.275, -15.656], [-2.064, 7.7, -14.866], [1.948, 7.682, -14.858], [-2.084, 4.937, -14.035], [1.963, 4.938, -14.012], [-0.069, 2.147, -12.502], [-0.052, 7.855, -12.438], [-0.066, 5.019, -12.172], [-0.06, 10.682, -12.071], [1.97, 7.848, -10.47], [-2.092, 7.767, -10.455], [1.041, 4.263, -10.29], [-2.009, 5.01, -10.284], [2.964, 5.758, -10.054], [1.988, 8.497, -7.996], [-1.914, 8.529, -8.004], [0.012, 10.258, -8.075], [-0.035, 4.409, -8.035], [-4.012, 5.692, -6.018], [-2.006, 6.986, -6.018], [0.0, 5.692, -6.018], [2.006, 6.986, -6.018], [2.006, 2.846, -4.012], [-2.006, 2.846, -4.012], [0.0, 10.09, -4.012], [0.0, 4.398, -4.012], [-4.012, 5.692, -2.006], [-2.006, 6.986, -2.006], [0.0, 5.692, -2.006], [2.006, 6.986, -2.006], [2.006, 2.846, 0.0], [-2.006, 2.846, 0.0], [0.0, 10.09, 0.0], [0.0, 4.398, 0.0], [-4.012, 5.692, 2.006], [-2.006, 6.986, 2.006], [0.0, 5.692, 2.006], [2.006, 6.986, 2.006], [2.006, 2.846, 4.012], [-2.006, 2.846, 4.012], [0.0, 10.09, 4.012], [0.0, 4.398, 4.012], [-4.012, 5.692, 6.018], [-2.006, 6.986, 6.018], [0.0, 5.692, 6.018], [2.006, 6.986, 6.018], [-0.003, 10.083, 8.015], [-0.003, 4.391, 8.015], [-2.009, 8.534, 8.038], [2.003, 8.534, 8.038], [-0.006, 11.366, 10.035], [-0.006, 5.674, 10.035], [2.0, 6.974, 10.046], [-2.012, 6.974, 10.046], [-0.008, 10.146, 12.068], [-0.008, 4.455, 12.068], [-2.014, 8.371, 12.191], [1.998, 8.371, 12.191], [1.998, 5.705, 13.657], [-2.014, 5.705, 13.657], [-0.008, 8.663, 14.725], [-0.008, 2.972, 14.725], [-0.008, 0.237, 15.812], [-0.008, 5.93, 15.811], [1.998, 4.258, 16.452], [-2.015, 4.258, 16.452], [1.997, 7.237, 17.579], [-2.015, 7.237, 17.58], [-0.01, 4.52, 18.674], [-0.009, 10.214, 18.677], [-0.009, 1.784, 19.776], [-0.009, 7.478, 19.772], [-2.009, 5.819, 20.446], [1.99, 5.818, 20.447], [-2.015, 3.085, 21.539], [1.998, 3.086, 21.542], [-0.012, 6.073, 22.66], [-0.008, 0.384, 22.647]]}}, {"contact_face": "(010)", "contact_strains_percent": [5.5, -4.3], "area_angstrom2": 68.5, "formula": "Al18Ge16In17P41Y24", "electron_barrier_eV": 0.71, "hole_barrier_eV": 1.52, "interface_energy_J_per_m2": -0.45, "k_mesh": [6, 2, 1], "largest_force_eV_per_angstrom": 0.102, "relaxation_settled": true, "thickest_mixed_layer_angstrom": 0.2, "contact_atoms": 40, "contact_atoms_over_3.6_angstrom_from_the_semiconductors": 24, "structure_from_the_learned_potential": {"lattice_angstrom": [[0.0, 5.692, 0.0], [-12.035, 0.0, 0.0], [-1.69, -2.548, 39.484]], "species": ["Ge", "Ge", "Ge", "Ge", "Y", "Y", "Y", "Y", "Y", "Y", "P", "Y", "P", "Y", "P", "In", "P", "P", "P", "P", "Al", "Al", "Al", "In", "In", "In", "P", "P", "P", "Al", "P", "Al", "P", "Al", "P", "In", "In", "In", "P", "P", "P", "Al", "P", "Al", "P", "Al", "P", "In", "In", "In", "P", "P", "P", "Al", "P", "Al", "P", "Al", "P", "In", "In", "In", "P", "P", "P", "Al", "P", "Al", "P", "Al", "P", "P", "P", "P", "In", "In", "In", "Al", "Al", "Al", "P", "P", "P", "P", "In", "P", "Y", "P", "Y", "P", "Y", "Y", "Y", "Y", "Y", "Y", "Ge", "Ge", "Ge", "Ge", "Ge", "Ge", "Ge", "Ge", "Y", "Y", "Y", "Y", "Y", "Y", "Y", "Y", "Ge", "Ge", "Ge", "Ge"], "cartesian_positions_angstrom": [[-9.419, 2.282, -16.206], [-6.314, 5.27, -16.018], [-3.379, 2.384, -16.019], [-0.347, 5.214, -16.073], [-9.368, 5.119, -15.678], [-0.411, 2.354, -15.645], [-6.42, 2.401, -15.556], [-3.391, 5.219, -15.465], [-6.318, 5.391, -13.08], [-0.359, 5.278, -13.075], [-9.403, 5.156, -13.004], [-9.643, 2.294, -12.95], [-0.314, 2.488, -12.954], [-3.04, 2.413, -12.806], [-3.386, 5.22, -12.623], [-6.324, 2.552, -12.393], [-8.247, 4.116, -11.448], [-2.015, 1.414, -10.194], [-6.032, 1.166, -10.184], [-10.058, 1.366, -10.174], [-3.897, 5.667, -10.187], [-8.128, 5.708, -9.758], [-0.021, 0.331, -9.587], [-5.968, 2.771, -8.108], [-2.056, 2.824, -8.051], [-10.016, 2.827, -8.063], [-4.025, 4.401, -8.126], [-0.02, 4.357, -7.974], [-7.984, 4.315, -7.899], [-8.024, 0.0, -6.018], [-10.03, 1.294, -6.018], [-4.012, 0.0, -6.018], [-6.018, 1.294, -6.018], [-12.035, 0.0, -6.018], [-2.006, 1.294, -6.018], [-10.03, 2.846, -4.012], [-6.018, 2.846, -4.012], [-2.006, 2.846, -4.012], [-8.024, 4.398, -4.012], [-4.012, 4.398, -4.012], [-12.035, 4.398, -4.012], [-8.024, 0.0, -2.006], [-10.03, 1.294, -2.006], [-4.012, 0.0, -2.006], [-6.018, 1.294, -2.006], [-12.035, 0.0, -2.006], [-2.006, 1.294, -2.006], [-10.03, 2.846, 0.0], [-6.018, 2.846, 0.0], [-2.006, 2.846, 0.0], [-8.024, 4.398, 0.0], [-4.012, 4.398, 0.0], [-12.035, 4.398, 0.0], [-8.024, 0.0, 2.006], [-10.03, 1.294, 2.006], [-4.012, 0.0, 2.006], [-6.018, 1.294, 2.006], [-12.035, 0.0, 2.006], [-2.006, 1.294, 2.006], [-10.03, 2.846, 4.012], [-6.018, 2.846, 4.012], [-2.006, 2.846, 4.012], [-8.024, 4.398, 4.012], [-4.012, 4.398, 4.012], [-12.035, 4.398, 4.012], [-8.024, 0.0, 6.018], [-10.03, 1.294, 6.018], [-4.012, 0.0, 6.018], [-6.018, 1.294, 6.018], [-12.035, 0.0, 6.018], [-2.006, 1.294, 6.018], [-3.984, 4.313, 7.9], [-8.054, 4.353, 7.975], [-12.059, 4.397, 8.118], [-6.014, 2.822, 8.066], [-10.092, 2.823, 8.049], [-1.968, 2.769, 8.107], [-8.058, 0.329, 9.585], [-4.122, 5.701, 9.764], [-11.937, 5.65, 10.183], [-6.054, 1.357, 10.173], [-2.027, 1.164, 10.183], [-10.06, 1.402, 10.179], [-4.247, 4.108, 11.458], [-2.342, 2.513, 12.402], [-11.428, 5.177, 12.606], [-11.089, 2.368, 12.792], [-8.365, 2.431, 12.958], [-5.659, 2.284, 12.947], [-5.418, 5.143, 13.009], [-8.41, 5.224, 13.083], [-2.336, 5.352, 13.11], [-11.376, 5.226, 15.455], [-2.338, 2.407, 15.545], [-8.347, 2.34, 15.657], [-5.342, 5.254, 15.684], [-8.44, 5.176, 16.042], [-11.387, 2.369, 16.025], [-2.332, 5.25, 16.093], [-5.351, 2.399, 16.194], [-0.726, 1.053, 17.893], [-9.778, 3.875, 17.938], [-6.679, 1.136, 18.069], [-3.713, 3.94, 17.989], [-0.744, 3.891, 18.495], [-9.774, 1.008, 18.498], [-6.777, 3.961, 18.568], [-3.732, 1.088, 18.569], [-0.691, 1.11, 20.903], [-9.67, 3.906, 20.933], [-6.7, 1.164, 21.016], [-3.681, 3.971, 20.977], [-0.679, 3.95, 21.485], [-9.763, 1.035, 21.442], [-6.701, 3.999, 21.574], [-3.733, 1.12, 21.538]]}, "structure_relaxed_in_r2scan": {"lattice_angstrom": [[0.0, 5.692, 0.0], [-12.035, 0.0, 0.0], [-1.644, -2.521, 39.454]], "species": ["Ge", "Ge", "Ge", "Ge", "Y", "Y", "Y", "Y", "Y", "Y", "P", "Y", "P", "Y", "P", "In", "P", "P", "P", "P", "Al", "Al", "Al", "In", "In", "In", "P", "P", "P", "Al", "P", "Al", "P", "Al", "P", "In", "In", "In", "P", "P", "P", "Al", "P", "Al", "P", "Al", "P", "In", "In", "In", "P", "P", "P", "Al", "P", "Al", "P", "Al", "P", "In", "In", "In", "P", "P", "P", "Al", "P", "Al", "P", "Al", "P", "P", "P", "P", "In", "In", "In", "Al", "Al", "Al", "P", "P", "P", "P", "In", "P", "Y", "P", "Y", "P", "Y", "Y", "Y", "Y", "Y", "Y", "Ge", "Ge", "Ge", "Ge", "Ge", "Ge", "Ge", "Ge", "Y", "Y", "Y", "Y", "Y", "Y", "Y", "Y", "Ge", "Ge", "Ge", "Ge"], "cartesian_positions_angstrom": [[-9.422, 2.258, -16.171], [-6.342, 5.224, -15.964], [-3.357, 2.43, -15.915], [-0.364, 5.197, -16.032], [-9.38, 5.096, -15.692], [-0.414, 2.337, -15.65], [-6.393, 2.364, -15.566], [-3.394, 5.269, -15.486], [-6.323, 5.402, -13.107], [-0.382, 5.283, -13.068], [-9.489, 5.168, -13.012], [-9.652, 2.293, -12.95], [-0.318, 2.495, -12.946], [-3.052, 2.458, -12.809], [-3.346, 5.259, -12.619], [-6.297, 2.581, -12.292], [-8.263, 4.154, -11.489], [-2.017, 1.41, -10.203], [-6.054, 1.157, -10.136], [-10.039, 1.369, -10.161], [-3.907, 5.676, -10.212], [-8.133, 5.702, -9.76], [-0.015, 0.349, -9.591], [-5.953, 2.778, -8.111], [-2.047, 2.824, -8.072], [-10.015, 2.831, -8.076], [-4.015, 4.413, -8.13], [-0.018, 4.368, -7.972], [-7.982, 4.308, -7.89], [-8.024, 0.0, -6.018], [-10.03, 1.294, -6.018], [-4.012, 0.0, -6.018], [-6.018, 1.294, -6.018], [-12.035, 0.0, -6.018], [-2.006, 1.294, -6.018], [-10.03, 2.846, -4.012], [-6.018, 2.846, -4.012], [-2.006, 2.846, -4.012], [-8.024, 4.398, -4.012], [-4.012, 4.398, -4.012], [-12.035, 4.398, -4.012], [-8.024, 0.0, -2.006], [-10.03, 1.294, -2.006], [-4.012, 0.0, -2.006], [-6.018, 1.294, -2.006], [-12.035, 0.0, -2.006], [-2.006, 1.294, -2.006], [-10.03, 2.846, 0.0], [-6.018, 2.846, 0.0], [-2.006, 2.846, 0.0], [-8.024, 4.398, 0.0], [-4.012, 4.398, 0.0], [-12.035, 4.398, 0.0], [-8.024, 0.0, 2.006], [-10.03, 1.294, 2.006], [-4.012, 0.0, 2.006], [-6.018, 1.294, 2.006], [-12.035, 0.0, 2.006], [-2.006, 1.294, 2.006], [-10.03, 2.846, 4.012], [-6.018, 2.846, 4.012], [-2.006, 2.846, 4.012], [-8.024, 4.398, 4.012], [-4.012, 4.398, 4.012], [-12.035, 4.398, 4.012], [-8.024, 0.0, 6.018], [-10.03, 1.294, 6.018], [-4.012, 0.0, 6.018], [-6.018, 1.294, 6.018], [-12.035, 0.0, 6.018], [-2.006, 1.294, 6.018], [-3.975, 4.31, 7.895], [-8.05, 4.366, 7.976], [-12.048, 4.405, 8.123], [-6.007, 2.833, 8.074], [-10.08, 2.819, 8.074], [-1.952, 2.774, 8.113], [-8.046, 0.347, 9.599], [-4.126, 5.699, 9.77], [-11.942, 5.654, 10.206], [-6.034, 1.37, 10.154], [-2.045, 1.153, 10.134], [-10.06, 1.393, 10.2], [-4.273, 4.161, 11.507], [-2.347, 2.537, 12.308], [-11.405, 5.178, 12.605], [-11.134, 2.369, 12.813], [-8.393, 2.424, 12.972], [-5.686, 2.275, 12.941], [-5.536, 5.146, 13.022], [-8.45, 5.209, 13.089], [-2.321, 5.358, 13.14], [-11.385, 5.209, 15.489], [-2.363, 2.399, 15.552], [-8.408, 2.356, 15.679], [-5.327, 5.213, 15.706], [-8.429, 5.205, 16.028], [-11.446, 2.338, 15.898], [-2.348, 5.236, 16.01], [-5.389, 2.365, 16.158], [-0.727, 1.025, 17.894], [-9.722, 3.925, 18.005], [-6.68, 1.082, 18.068], [-3.668, 3.946, 18.056], [-0.713, 3.873, 18.463], [-9.777, 1.046, 18.468], [-6.75, 3.903, 18.563], [-3.708, 1.105, 18.55], [-0.661, 1.113, 20.89], [-9.651, 3.939, 20.922], [-6.665, 1.136, 21.018], [-3.68, 4.035, 20.991], [-0.658, 3.963, 21.437], [-9.726, 1.068, 21.402], [-6.718, 3.957, 21.485], [-3.681, 1.188, 21.513]]}}], "notes_on_the_results": {"notes": ["in cells 1 and 2 the two interfaces together are rich in the semiconductor's anions, as the search could choose among a face's endings and add atoms; a real contact with fewer to draw on could have another barrier", "in 1 of its 2 cells the two crystals have mixed, so the interface isn't abrupt: the barrier there is that of the mixed layer found, and not of the contact's own crystal and face, and the interface energy includes the heat of that reaction, as far as this thin cell and short search let it go", "the search could add or remove atoms at the chemical potentials given, as if from a reservoir, and the interface energy includes what that gained; had the two crystals been their only source, with pure elements left over or the alloy's proportions shifted, the same cells would give 0.61 J/m², or less if those elements reacted in turn"]}, "run_times": ["structure search with the learned potential PET-MAD, 4 runs (79 to 126 atoms): 282 to 588 s each on 16 vCPUs (AMD EPYC, Intel Xeon).", "r²SCAN relaxation in our DFT code, 2 runs (79 to 116 atoms): 46 to 64 s each on 16 vCPUs (AMD EPYC).", "r²SCAN single point in our DFT code (79 atoms): 202 s on 16 vCPUs (AMD EPYC).", "r²SCAN single point in our DFT code (116 atoms): 81 s on 16 vCPUs (AMD EPYC)."]}